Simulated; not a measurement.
{"formula": "GdNpPO", "space_group": "Pmc2_1", "property": "electric field gradients and quadrupole couplings", "method": {"name": "r²SCAN", "program": "dft", "known_error": "In our tests on 74 crystals, none a known magnet or with a U, 83 quadrupole couplings lay typically 10% from the measured ones, but small ones can be far off, and in four salts with nearly degenerate d orbitals Fe's Mössbauer splittings were mostly 1.6 to 3 times too large."}, "notes": ["The gradients are for atoms at rest. Vzz is the tensor's principal value of largest size. A coupling is the size of eQVzz/h, for the isotope's tabulated quadrupole moment Q (Stone, IAEA, INDC(NDS)-0833, 2021).", "Spin–orbit coupling is left out, which can move the gradients at and beside Gd and Np. In our tests it moved some heavy elements' by next to nothing, and Bi's in Bi₂Se₃ by over half.", "The gradient at Gd is less sure than the known error says: in our tests on three metals, Gd's was 0.4 to 1.6 times the measured one.", "The gradients are those of the magnetic state, whose order, uneven filling of the orbitals or slight distortion can give a site a gradient or an asymmetry that the structure's symmetry forbids. Where it makes a site's atoms differ, the largest is given. An NQR line leaves out the hyperfine field of that order, which would split it.", "The remaining notes are on the crystal's structure and ground state.", "A partly filled 5f shell has several states in r²SCAN, and a calculation can end in one that is up to 0.1 eV per atom above the lowest, with another gap and another ranking of the magnetic orders.", "The ground state's moments on neptunium are the spins alone, without the orbital moments that spin–orbit coupling brings. The real moments on neptunium, and their order, may be quite different, or they may vanish.", "r²SCAN puts the filled 5f levels of neptunium too high and the empty ones too low, so the real gap may be much wider than r²SCAN's.", "The ground state's two gaps alone don't show whether spin–orbit coupling has inverted the bands.", "r²SCAN can choose the wrong magnetic order, or give one to a crystal that really has none."], "caution": "The crystal's structure or ground state is in some doubt; see the notes after the results.", "structure": {"cell": {"a": 4.194, "b": 7.749, "c": 5.779}, "sites": [["Gd", "2a", 0, 0.1221, 0], ["Np", "2b", 0.5, 0.298, 0.4539], ["P", "2b", 0.5, 0.3438, 0.9529], ["O", "2a", 0, 0.1691, 0.3929]], "relaxed_in": "r²SCAN", "starting_structure": "a calculated one from the Open Quantum Materials Database"}, "values": {"sites": {"Gd": {"Vzz_1e21_V_per_m2": 17.8, "asymmetry": 0.53, "isotope": "155Gd", "quadrupole_coupling_size_MHz": 546, "highest_NQR_line_MHz": 285}, "Np": {"Vzz_1e21_V_per_m2": null}, "P": {"Vzz_1e21_V_per_m2": 0.6, "asymmetry": 0.65}, "O": {"Vzz_1e21_V_per_m2": 1.58, "asymmetry": 0.46, "Vzz_axis": "towards a neighbouring Gd", "isotope": "17O", "quadrupole_coupling_size_MHz": 0.976, "highest_NQR_line_MHz": 0.282}}}, "ground_state": {"method": "r²SCAN", "program": "dft", "energy_above_hull_meV_per_atom": 277, "magnetic_order": "antiferromagnetic"}, "notes_on_the_results": {"notes": ["In 10²¹ V/m², Vzz comes out as +13.6 (asymmetry 0.63) at Np. That isn't given as a value, since the f shell may be partly filled, and this calculation can't be relied on for which of its orbitals are filled.", "By Löwdin's projections, O's p orbital along the axis of Vzz holds 1.61 electrons, and the two across it 1.64 each on average. These counts move charge from anions to cations, so they compare only between sites with like neighbours, and to about 0.03 electron. In our tests an imbalance of under 0.2 electron followed the gradient poorly.", "The remaining notes are on the crystal's structure and ground state.", "In its magnetic order, a distortion shifts atoms by up to 0.02 Å, which is averaged out in the structure that is given."]}, "run_times": {"this_property": ["r²SCAN single point with electric field gradients (16 atoms, 120 k-points, spin-polarised): 2.2 min on 16 vCPUs (Intel Xeon).", "r²SCAN single point (16 atoms, 120 k-points, spin-polarised): 65 s on 16 vCPUs (AMD EPYC).", "Together these used 53 vCPU-minutes."]}}